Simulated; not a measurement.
{"formula": "CsCaI3", "space_group": "Pnma", "property": "orbital make-up of the electronic states", "method": {"name": "r²SCAN+rVV10, with Löwdin's projections of the states", "program": "our DFT code", "known_error": "In our tests on 61 crystals, our DFT code and VASP agreed within 0.05 eV on a centre and 1 point on a share nine times in ten, but another choice of orbitals often changes a share by 10 to 60% of itself, and typically moves a centre by 0.1 eV, or by 0.3 for an early metal's d and 0.7 for a metal's p."}, "notes": ["Our DFT code projects the states on free atoms' orbitals, made orthogonal by Löwdin's method, and our own script averages over energy, so counts and shares are approximate.", "A shell's centre is the mean energy of the middle 80% of its filled states, over all its element's atoms, and its marks are the means around their 10% and 90% points. Its count includes its share of the bonds, so a formally empty shell has one too.", "Energies are from the valence-band top, and states are counted down to −17 eV. A shell may have gaps between its marks, so its centre is a mean and needn't be a level. Weight in a distant band can pull a mark far out, and the centre too.", "The shares of the highest filled and the lowest empty state are means over any states that are degenerate with them. Those within 0.3 eV can differ, since a flatter band nearby can outweigh that state.", "The rest of the states lies in shells that aren't named, such as most elements' outer s, or in no orbital, as between the atoms. Most metals' empty p shells aren't projected on, so their neighbours' counts and shares take in part of that weight.", "The empty d shell of Ca is projected on for the shares, and not for the counts.", "The empty d shell of Cs isn't projected on, so the other atoms' shares take in part of that weight.", "The d shell of Ca is wide enough to take in part of the neighbours' states, so its weight in the filled states can be too high.", "These states are calculated without spin–orbit coupling, which would split Cs 5p and I 5p.", "The remaining notes are on the crystal's structure and ground state.", "The gap of a halide in r²SCAN+rVV10 is typically 25 to 35% too narrow, by our tests.", "With spin–orbit coupling a gap in r²SCAN+rVV10 is usually too narrow, so it needn't be nearer the real one than the gap without."], "caution": "The crystal's structure or ground state is in some doubt; see the notes after the results.", "structure": {"cell": {"a": 8.679, "b": 12.232, "c": 8.396}, "sites": [["Cs", "4c", 0.0621, 0.25, 0.4795], ["Ca", "4a", 0, 0, 0], ["I", "4c", 0.5009, 0.25, 0.5619], ["I", "8d", 0.2012, 0.5307, 0.6986]], "relaxed_in": "r²SCAN+rVV10", "starting_structure": "a calculated one from the Materials Cloud three-dimensional crystals database, as copied in the data set Massive Atomic Diversity"}, "values": {"filled_shells": {"Cs 5p": {"electrons_per_atom": 6.0, "centre_eV": -7.0, "lower_mark_eV": -7.1, "upper_mark_eV": -7.0}, "I 5p": {"electrons_per_atom": 5.7, "centre_eV": -0.97, "lower_mark_eV": -1.9, "upper_mark_eV": -0.2}}, "shares_within_0.3_eV_of_the_valence_band_top_percent": {"I 5p": 98, "Ca 3d": 1, "the rest": 1}, "shares_within_0.3_eV_of_the_conduction_band_bottom_percent": {"Ca 3d": 84, "I 5p": 1, "the rest": 14}, "shares_of_the_highest_filled_state_percent": {"I 5p": 98, "Ca 3d": 1, "the rest": 1}, "shares_of_the_lowest_empty_state_percent": {"Ca 3d": 84, "the rest": 16}}, "ground_state": {"method": "r²SCAN+rVV10", "program": "our DFT code", "energy_above_hull_meV_per_atom": 15, "magnetic_order": "none"}, "notes_on_the_results": {"notes": ["The highest energy at which Cs 5p holds most of the states is −6.92 eV, and the next band begins 4.05 eV above that.", "The remaining notes are on the crystal's structure and ground state.", "The crystal lies 15 meV per atom above another structure of this formula, one from the Materials Project in space group Pnma too but with its atoms arranged differently.", "The ground state's band edges weren't searched for again with spin–orbit coupling, so its gap with that may be too wide."]}, "run_times": {"this_property": ["Our DFT code, r²SCAN+rVV10 single point with density of states, 2 runs (20 atoms, 3×3×3 k-mesh, 245-point k-mesh for the density of states): 46 to 63 s each on 16 vCPUs (AMD EPYC).", "Of these, the runs added for the analysis of the shells (methods run: r²SCAN+rVV10) used 17 vCPU-minutes.", "Of these, the runs added for the analysis of the band edges (methods run: r²SCAN+rVV10) used 12 vCPU-minutes.", "A calculation may also rest on runs that weren't added for it."]}}